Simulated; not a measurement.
{"formula": "AgInTe2", "space_group": "I-42d", "property": "the electronic and static permittivities, Born charges and optical vibrations at Γ", "method": {"name": "the dielectric response, starting from the crystal as relaxed in PBE+D3", "program": "our DFT code", "as_run": ["Our DFT code calculated the response to a field and the vibrations at Γ by perturbation theory in PBE+D3, for the relaxed crystal. The k-mesh may be coarse for the vibrations. It wasn't refined further, since a small error in their forces would change the static permittivity by under 4%."], "in_general": "Perturbation theory gives the electronic permittivity and, except in most magnets, the Born charges. Where it can't take the ground state's functional, another stands in. Harmonic vibrations give the ions' part. Against measurements, r²SCAN's electronic permittivity was typically 5% off (HSE06's 2%), at worst 31% high or 66% low, and the top frequency 3%. Across 120 crystals, r²SCAN's static permittivity was typically 4% off below 20, and 21% above. Our DFT code gives the electrons' response and force constants. A repeat uses VASP. Our own scripts take slopes where runs give only forces or Berry phases, impose symmetry and sum rules, find the modes, and apply Gonze and Lee's formulas.", "caveats": ["In our tests r²SCAN's ε∞ was 7% above measurement in GaAs, but 29% in Cu₂O, whose band edge has d states."]}, "caution": "Some of these results are doubtful; see the notes after them.", "values": {"electronic_permittivity": null, "static_permittivity": null, "refractive_index": null, "birefringence": null, "lowest_optical_vibration_at_Γ_in_cm⁻¹": null, "highest_vibration_at_Γ_without_the_longitudinal_shift_in_cm⁻¹": null, "highest_vibration_at_Γ_with_the_longitudinal_shift_in_cm⁻¹": null}, "structure": {"cell": {"a": 6.47, "c": 12.789}, "sites": [["Ag", "4a", 0, 0, 0], ["In", "4b", 0, 0, 0.5], ["Te", "8d", 0.2431, 0.25, 0.125]], "relaxed_in": "PBE+D3", "starting_structure": "a measured one from the Crystallography Open Database"}, "notes_on_the_results": {"notes": ["Our DFT code calculated the response to a field and the vibrations at Γ by perturbation theory in PBE+D3, for the relaxed crystal. The k-mesh may be coarse for the vibrations. It wasn't refined further, since a small error in their forces would change the static permittivity by under 4%.", "This tool's values are printed only as calculated, and are too unsure to count as results. In PBE+D3 the least direct gap is only 0.15 eV, which is under the limit that we set for relying on the response to a field. The response to a field didn't converge with the k-points. Our DFT code puts the error of ε∞ at 21.", "Electronic permittivity ε∞, with the ions held: 12.57 in the plane of a and b and 14.53 along c, with a mean of 13.23. Well below the gap and above the vibrations, the mean gives a refractive index of 3.637, and the birefringence is 0.267, with the higher index for a field along c. In PBE+D3, whose gaps are usually too narrow, the least direct gap is only 0.15 eV, so the index and the figures that follow from it may be too large. In our tests r²SCAN's ε∞ was 7% above measurement in GaAs, but 29% in Cu₂O, whose band edge has d states.", "Born charges in e, as means over directions: Ag +1.22, In +2.77, Te −2.00 (principal values −2.78, −1.72 and −1.49).", "Static permittivity, with the ions free and the cell held: 14.8 in the plane of a and b and 17.4 along c, with a mean of 15.6. Of the 2.42 that the ions add to the mean, 1.00 comes from the vibration at 163 cm⁻¹ (kinetic energy 54% In and 45% Te), 0.48 from that at 136 cm⁻¹ (53% Te and 40% Ag) and 0.42 from that at 164 cm⁻¹ (58% Te and 40% In). The polar vibrations' mean frequency, weighted by what each adds and taken over inverse squares, is 149 cm⁻¹. That leaves out those under 108 cm⁻¹, which together add only 0.06.", "Optical vibrations at Γ, without the longitudinal shift, in cm⁻¹: 24* (×2), 40*, 48* (×2), 49, 108* (×2), 119, 121, 122, 130, 136*, 138* (×2), 163* (×2), 164*, 165* (×2), 167. Those marked * are infrared-active. The lowest one's kinetic energy is 50% Ag and 41% Te, and the highest one's 49% Te and 49% In. With the field that a long polar wave brings, the highest frequency in any direction is 173 cm⁻¹, and that vibration's kinetic energy is 55% In and 44% Te."], "on_the_method": {"caveats": ["This tool's values are printed only as calculated, and are too unsure to count as results.", "In PBE+D3, whose gaps are usually too narrow, the least direct gap is only 0.15 eV, so the index and the figures that follow from it may be too large."]}}, "run_times": {"this_calculation": ["Our DFT code, PBE+D3 DFPT Γ-point phonons, permittivity and Born charges with their ground state (8 atoms, 147 k-points, 320-point k-mesh for the field's response in a reduced basis): 5.3 min on 16 vCPUs (AMD EPYC).", "Our DFT code, PBE+D3 DFPT permittivity and Born charges with their ground state (8 atoms, 600 k-points, 1,920-point k-mesh for the field's response in a reduced basis): 6.0 min on 16 vCPUs (AMD EPYC).", "Together these used 3.0 vCPU-hours."]}}